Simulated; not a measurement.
{"formula": "LaSb2", "space_group": "Cmce", "property": "plasma frequency and Fermi velocity", "method": {"name": "r²SCAN+rVV10", "program": "The DFT code and BoltzTraP2 26.3.1", "known_error": "In our tests on 28 metals, its plasma frequencies missed the measured ones by 13% in the median and were mostly too high, most of all in the magnets Fe and FeSn, at 1.7 and 2.6 times the measured."}, "caution": "Some of these results are doubtful; see the notes after them.", "structure": {"cell": {"a": 6.329, "b": 6.208, "c": 18.738}, "sites": [["La", "8f", 0, 0.1348, 0.1099], ["Sb", "8e", 0.25, 0.3699, 0.25], ["Sb", "8f", 0, 0.1297, 0.4383]], "relaxed_in": "r²SCAN+rVV10", "starting_structure": "a calculated one from the Materials Project"}, "values": {"plasma_frequency_eV": null, "rms_fermi_velocity_1e5_m_per_s": null, "resistivity_times_mean_free_path_1e-16_ohm_m2": null}, "ground_state": {"method": "r²SCAN+rVV10", "program": "dft", "energy_above_hull_meV_per_atom": 0, "magnetic_order": "none"}, "notes_on_the_results": {"notes": ["The sums over the Fermi surface are at 300 K, without spin–orbit coupling. The plasma frequency is Drude's, unscreened. All electrons are taken to have one mean free path λ, which isn't calculated. Correlations that make electrons heavier are left out. The figures below failed a check, so they are only a guide, and aren't given as values.", "The plasma frequency is 4.99 eV along a, 3.74 along b and 0.76 along c, with a root mean square of 3.63. The root-mean-square velocity is 7.41 × 10⁵ m/s.", "The resistivity times λ is 17.7 × 10⁻¹⁶ Ω m² along a, 29.5 along b and 482 along c, with a harmonic mean of 32.4.", "These figures aren't quite converged: between the two densest k-meshes that were used, the lowest, the middle and the highest plasma frequency differ by 0.03, 0.21 and 0.09 eV, and their root mean square by 3%.", "These figures fail our check of the slopes at some points, where the interpolated ones are about 7% too shallow."]}, "run_times": {"this_property": ["r²SCAN+rVV10 single point with band energies, 23 runs (12 atoms, 196 k-points): from 18 s (bands at 128 k-points) to 3.6 min (bands at 1,687 k-points) on 16 vCPUs (AMD EPYC), summing to 42 min.", "BoltzTraP2, band interpolation and Boltzmann transport, 5 runs (12 atoms): from 5 s (8 bands, 48 irreducible k-points) to 21 s (9 bands, 1,800 irreducible k-points) on 4 vCPUs, summing to 51 s.", "BoltzTraP2, band interpolation and Boltzmann transport, 2 runs (12 atoms, 9 bands): 1.7 min (4,805 irreducible k-points) and 12 min (13,500 irreducible k-points) on 32 vCPUs.", "Together these used 19 vCPU-hours."]}}